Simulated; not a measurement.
{"formula": "SrIrF6", "space_group": "R-3", "property": "band gap", "method": {"name": "HSE06, without phonons or spin–orbit coupling", "program": "The DFT code (and the DFT code for the ground state's spin–orbit coupling)", "known_error": "In our one test on a magnet of a 4d or 5d metal HSE06's gap was about 2 eV wider than the measured one, and in 44 magnetic insulators of 3d metals it missed by 0.7 eV on average."}, "notes": ["The least direct gap is taken within one spin.", "Spin–orbit coupling, which is left out, may change this gap.", "An atomic sphere holds only a third to three quarters of a 4d or 5d ion's spin.", "Coordinates of k are in the reciprocal axes of the conventional cell.", "The remaining notes are on the crystal's structure and ground state.", "The magnetic orders were compared without spin–orbit coupling, which is strong on Ir, and can change which is lowest.", "r²SCAN can choose the wrong magnetic order, or give one to a crystal that really has none."], "caution": "The crystal's structure or ground state is in some doubt; see the notes after the results.", "values": {"band_gap_eV": 2.11, "gap_type": "indirect", "valence_top_at": "zone-boundary point k = (0.5, 0, 0.5)", "conduction_bottom_at": "Γ", "least_direct_gap_eV": 2.2, "least_direct_gap_at": "zone-boundary point k = (0.5, 0, 0.5)", "band_gap_with_spin_orbit_eV": null, "sizes_of_the_largest_moments_within_atomic_spheres_μB": {"Ir": 0.55}}, "structure": {"cell": {"a": 5.367, "c": 15.368}, "sites": [["Sr", "3a", 0, 0, 0], ["Ir", "3b", 0, 0, 0.5], ["F", "18f", -0.0328, 0.3531, 0.9084]], "relaxed_in": "r²SCAN", "starting_structure": "a calculated one from the Open Quantum Materials Database"}, "ground_state": {"method": "r²SCAN", "program": "The DFT code, and the DFT code for spin–orbit coupling, in r²SCAN's locally collinear form", "energy_above_hull_meV_per_atom": 34, "band_gap_eV": 0.48, "band_gap_with_spin_orbit_eV": 0.72, "magnetic_order": "ferromagnetic", "kind_of_order_is_decided_in_this_method": false}, "notes_on_the_results": {"notes": ["Both edges belong to the minority spin.", "HSE06 with spin–orbit coupling isn't set up here for magnets. The change that the coupling makes in r²SCAN would leave a gap of 2.35 eV, but what it does to this partly filled shell there needn't hold in HSE06.", "The remaining notes are on the crystal's structure and ground state.", "The crystal lies 34 meV per atom above another structure of this formula, one built by analogy with a form of BaIrF₆, in space group P-1.", "The magnetic order is undecided, since the lowest states are too close to rank with confidence.", "The gap depends on the order: in r²SCAN and on the same k-points, another state, with opposed spins and no net moment, has a gap that is 0.09 eV wider.", "Spin–orbit coupling takes the ground state's largest spin moment from 0.53 to 0.09 μB.", "The two runs' gaps are 0.75 eV with the coupling and 0.51 eV without it, and the gap that is given adds that change to the ground state's own.", "With spin–orbit coupling, Ir's spin density can point many ways within each atom, and r²SCAN has no unique form for that. The run with it takes the locally collinear form, which follows the spin's direction at each point. The gap and Ir's spin can depend strongly on that choice, and on the code. The projected form, which is the DFT code's default and takes only the spin along one axis, tends to give narrower gaps, and the multicollinear form wider ones. None is known to be the most accurate."]}, "run_times": {"this_property": ["HSE06 single point with band energies (8 atoms, 4×4×4 k-mesh, bands at 1 k-point, spin-polarised): 17 s on 16 vCPUs (AMD EPYC)."]}}